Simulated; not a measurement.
{"formula": "BaAuSb", "space_group": "P-6m2", "property": "band gap", "method": {"name": "HSE06, without phonons or spin–orbit coupling, but for the values that name the coupling", "program": "dft", "known_error": "In our tests HSE06 closed several narrow gaps, of up to 0.3 eV, and an optical one of 0.75 eV. A zero can also be false where the real crystal has a lower symmetry."}, "structure": {"cell": {"a": 4.741, "c": 4.744}, "sites": [["Ba", "1a", 0, 0, 0], ["Au", "1d", "1/3", "2/3", 0.5], ["Sb", "1f", "2/3", "1/3", 0.5]], "relaxed_in": "r²SCAN+rVV10", "starting_structure": "a calculated one from the Alexandria database"}, "values": {"band_gap_eV": 0.0, "band_gap_with_spin_orbit_eV": 0.0}, "ground_state": {"method": "r²SCAN+rVV10", "program": "dft", "energy_above_hull_meV_per_atom": 19, "band_gap_eV": 0.0, "band_gap_with_spin_orbit_eV": 0.0, "magnetic_order": "none"}, "notes_on_the_results": {"notes": ["When HSE06 is made self-consistent with spin–orbit coupling, there is still no gap.", "The remaining notes are on the crystal's structure and ground state.", "The crystal lies 19 meV per atom above another structure of this formula, a measured one (COD 2200818) in space group P6_3/mmc."]}, "run_times": {"this_property": ["HSE06 single point with band energies (3 atoms, 6×6×6 k-mesh, bands at 2 k-points): 17 s on 16 vCPUs (AMD EPYC).", "r²SCAN+SOC single point with band energies (3 atoms, 7×7×7 k-mesh, with a search for the band edges over many further k-points): 18 s on 4 vCPUs (AMD EPYC).", "HSE06+SOC single point with band energies (3 atoms, 6×6×6 k-mesh, bands at 1 k-point): 92 s on 16 vCPUs (AMD EPYC).", "r²SCAN single point, 2 runs (3 atoms): 6 s (5×5×5 k-mesh) and 23 s (14×14×14 k-mesh) on 4 vCPUs.", "r²SCAN single point with band energies (3 atoms, 9×9×9 k-mesh, bands at 200 k-points): 16 s on 4 vCPUs (AMD EPYC).", "Together these used 33 vCPU-minutes."]}}